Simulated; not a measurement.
{"formula": "Mg2IBr3", "space_group": "P-3m1", "property": "effective masses", "method": {"name": "r²SCAN+rVV10 without spin–orbit coupling or phonons, as the bare bands' conductivity masses, averaged over each edge's carriers at 300 K", "program": "The DFT code and BoltzTraP2 26.3.1", "known_error": "In our tests against HSE06 with spin–orbit coupling, r²SCAN's mean masses were 8% off for the electrons of 12 semiconductors and 13% off for the holes of nine, which were mostly too light."}, "notes": ["A carrier's mass is the harmonic mean over directions.", "The distance to the next band is the least at one k-point, among the states within 0.1 eV of the edge.", "Spin–orbit coupling on its heavy atoms can change the masses markedly.", "Coordinates of k are in the reciprocal axes of the conventional cell.", "The remaining notes are on the crystal's structure and ground state.", "The gap of a halide in r²SCAN+rVV10 is typically 25 to 35% too narrow, by our tests.", "With spin–orbit coupling a gap in r²SCAN+rVV10 is usually too narrow, so it needn't be nearer the real one than the gap without."], "values": {"electron_mass_mₑ": 0.3, "electron_masses_by_direction_mₑ": {"in the ab plane": 0.28, "along c": 0.34}, "electron_density_of_states_mass_mₑ": 0.3, "effective_density_of_conduction_states_at_300_K_per_cm3": 4e+18, "conduction_bottom_at": "Γ", "distance_to_the_next_conduction_band_eV": 0.39, "hole_mass_mₑ": 2.2, "hole_masses_by_direction_mₑ": {"in the ab plane": 1.8, "along c": 4.2}, "hole_density_of_states_mass_mₑ": 7.5, "effective_density_of_valence_states_at_300_K_per_cm3": 5.1e+20, "valence_top_at": "near k = (0.12, 0, 0.12)", "distance_to_the_next_valence_band_eV": 0.0}, "structure": {"cell": {"a": 7.815, "c": 6.526}, "sites": [["Mg", "1a", 0, 0, 0], ["Mg", "3e", 0.5, 0, 0], ["I", "2d", "1/3", "2/3", 0.2723], ["Br", "6i", 0.1668, 0.8332, 0.7756]], "relaxed_in": "r²SCAN+rVV10", "starting_structure": "a calculated one from the Alexandria database"}, "ground_state": {"method": "r²SCAN+rVV10", "program": "dft", "energy_above_hull_meV_per_atom": 10, "magnetic_order": "none"}, "notes_on_the_results": {"notes": ["The valence band comes within 0.02 eV of its top at Γ too."]}, "run_times": {"this_property": ["r²SCAN+rVV10 single point with band energies, 2 runs (12 atoms, 36 k-points): 13 s (bands at 1 k-point) and 14 s (bands at 27 k-points) on 4 vCPUs (Intel Xeon).", "r²SCAN+rVV10 single point with band energies, 5 runs (12 atoms, 36 k-points): from 8 s (bands at 147 k-points) to 23 s (bands at 44 k-points) on 16 vCPUs, summing to 84 s.", "BoltzTraP2, band interpolation and Boltzmann transport (12 atoms, 9 bands, 448 irreducible k-points): 20 s on 4 vCPUs (AMD EPYC).", "Together these used 26 vCPU-minutes."]}}